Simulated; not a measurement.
{"formula": "KGaSb4", "space_group": "Pnma", "property": "Mössbauer parameters", "of": {"nucleus": "121Sb"}, "method": {"name": "r²SCAN+rVV10", "program": "dft", "known_error": "In our tests its isomer shifts missed 16 measured ones by 0.5 mm/s on average, and its quadrupole couplings missed 83 measured ones of various elements, three of them Sb's, by 10% in the median."}, "notes": ["The parameters are for atoms at rest. Velocities are for the γ ray of 37.13 keV. The coupling is eQVzz, for the ground level's tabulated quadrupole moment Q of −543 mb (Stone, IAEA, INDC(NDS)-0833, 2021). A site's number counts its element's sites in the structure's order.", "The isomer shift is against InSb, from the density at the nucleus by a straight line that is fitted to the measured shifts of 16 sites. In our tests that line put InSb itself at +0.47 mm/s, and not at zero. How well it ranks similar crystals hasn't been tested.", "Spin–orbit coupling is left out, which can move the gradients at and beside Sb. In our tests it moved some heavy elements' by next to nothing, and Bi's in Bi₂Se₃ by over half.", "The remaining notes are on the crystal's structure and ground state.", "Without spin–orbit coupling, a narrow gap in r²SCAN+rVV10 of a compound of Sb, Te, Hg or Tl can be too wide as well as too narrow."], "structure": {"cell": {"a": 10.384, "b": 4.218, "c": 17.774}, "sites": [["K", "4c", 0.1835, 0.25, 0.0664], ["Ga", "4c", 0.3127, 0.25, 0.8698], ["Sb", "4c", 0.0317, 0.25, 0.5513], ["Sb", "4c", 0.3349, 0.25, 0.4], ["Sb", "4c", 0.382, 0.25, 0.7258], ["Sb", "4c", 0.4349, 0.25, 0.2514]], "relaxed_in": "r²SCAN+rVV10", "starting_structure": "a calculated one from the Materials Project"}, "values": {"sites": {"Sb1": {"isomer_shift_mm_per_s": -1.1, "quadrupole_coupling_mm_per_s": 13.18, "Vzz_1e21_V_per_m2": -30.1, "asymmetry": 0.29, "Vzz_axis": "at 25° to its shortest bond (to Ga)"}, "Sb2": {"isomer_shift_mm_per_s": -0.23, "quadrupole_coupling_mm_per_s": -10.66, "Vzz_1e21_V_per_m2": 24.3, "asymmetry": 0.68, "Vzz_axis": "towards a neighbouring Sb"}, "Sb3": {"isomer_shift_mm_per_s": -1.16, "quadrupole_coupling_mm_per_s": 13.4, "Vzz_1e21_V_per_m2": -30.6, "asymmetry": 0.25, "Vzz_axis": "along c"}, "Sb4": {"isomer_shift_mm_per_s": -2.25, "quadrupole_coupling_mm_per_s": 5.97, "Vzz_1e21_V_per_m2": -13.6, "asymmetry": 0.07, "Vzz_axis": "at 59° to its shortest bond (to Sb)"}}, "mean_isomer_shift_mm_per_s": -1.19}, "ground_state": {"method": "r²SCAN+rVV10", "program": "dft", "energy_above_hull_meV_per_atom": 0, "magnetic_order": "none"}, "notes_on_the_results": {"notes": ["By Löwdin's projections, Sb1's valence shell holds 1.68 s and 3.39 p electrons, of which the p orbital along the axis of Vzz holds 1.37 electrons, and the two across it 1.01 each on average; Sb2's valence shell holds 1.60 s and 3.58 p electrons, of which the p orbital along the axis of Vzz holds 1.01 electrons, and the two across it 1.28 each on average; Sb3's valence shell holds 1.69 s and 3.41 p electrons, of which the p orbital along the axis of Vzz holds 1.36 electrons, and the two across it 1.02 each on average. These counts move charge from anions to cations, so they compare only between sites with like neighbours, and to about 0.03 electron. In our tests such counts followed large changes of a gradient, but not always those of about 10%. In a few test crystals an s electron was worth about −19 mm/s of shift, and a p electron +1."]}, "run_times": {"this_property": ["r²SCAN+rVV10 single point with electric field gradients (24 atoms, 60 k-points): 18 s on 16 vCPUs (AMD EPYC).", "r²SCAN+rVV10 single point (24 atoms, 60 k-points): 35 s on 16 vCPUs (AMD EPYC).", "Together these used 14 vCPU-minutes."]}}